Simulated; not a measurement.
{"formula": "Ti5TaC5", "space_group": "C2/m", "property": "electric field gradients and quadrupole couplings", "method": {"name": "r²SCAN", "program": "dft", "known_error": "In our tests on 74 crystals, 83 quadrupole couplings of various elements lay typically 10% from the measured ones, and within 25% four times in five, though small ones can be far off."}, "notes": ["The gradients are for atoms at rest. Vzz is the tensor's principal value of largest size. A coupling is the size of eQVzz/h, for the isotope's tabulated quadrupole moment Q (Stone, IAEA, INDC(NDS)-0833, 2021). A site's number counts its element's sites in the structure's order.", "Spin–orbit coupling is left out, which can move the gradients at and beside Ta. In our tests it moved some heavy elements' by next to nothing, and Bi's in Bi₂Se₃ by over half."], "caution": "Some of these results are doubtful; see the notes after them.", "values": {"sites": {"Ti1": {"Vzz_1e21_V_per_m2": 9.65, "asymmetry": 0.08, "Vzz_axis": "along b", "isotope": "49Ti", "quadrupole_coupling_size_MHz": 57.6, "highest_NQR_line_MHz": 12.3}, "Ti2": {"Vzz_1e21_V_per_m2": 2.51, "asymmetry": 0.52, "Vzz_axis": "towards a neighbouring C", "isotope": "49Ti", "quadrupole_coupling_size_MHz": 15.0, "highest_NQR_line_MHz": 3.12}, "Ti3": {"Vzz_1e21_V_per_m2": 3.17, "asymmetry": 0.11, "Vzz_axis": "towards a neighbouring C", "isotope": "49Ti", "quadrupole_coupling_size_MHz": 19.0, "highest_NQR_line_MHz": 4.06}, "Ta": {"Vzz_1e21_V_per_m2": 3.17, "asymmetry": 0.18, "isotope": "181Ta", "quadrupole_coupling_size_MHz": 243, "highest_NQR_line_MHz": 52.0}, "C1": {"Vzz_1e21_V_per_m2": 0.57, "asymmetry": 0.83}, "C2": {"Vzz_1e21_V_per_m2": 0.55, "asymmetry": 0.96}, "C3": {"Vzz_1e21_V_per_m2": -0.43, "asymmetry": 0.43}}}, "structure": {"cell": {"a": 9.733, "b": 4.349, "c": 6.159, "beta": 108.47}, "sites": [["Ti", "2a", 0, 0, 0], ["Ti", "4i", 0.3218, 0, 0.1693], ["Ti", "4i", 0.3289, 0, 0.6536], ["Ta", "2c", 0, 0, 0.5], ["C", "2d", 0, 0.5, 0.5], ["C", "4i", 0.1675, 0, 0.3305], ["C", "4i", 0.1679, 0, 0.8382]], "relaxed_in": "r²SCAN", "starting_structure": "a calculated one from the Alexandria database"}, "ground_state": {"method": "r²SCAN", "program": "dft", "energy_above_hull_meV_per_atom": 26, "magnetic_order": "none"}, "notes_on_the_results": {"notes": ["At Ta, C1, C2 and C3, a coarser mesh of k-points may change the gradient by up to a quarter, or by 0.04 × 10²¹ V/m² where it is small.", "Where the asymmetry is near 1, Vzz's sign and axis say little."]}, "run_times": {"this_property": ["r²SCAN single point with electric field gradients, 2 runs (11 atoms): 11 s (784 k-points) and 16 s (1,617 k-points) on 16 vCPUs (AMD EPYC)."]}}